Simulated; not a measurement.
{"formula": "SrCrF4", "space_group": "I4/mcm", "property": "refractive index and optical absorption", "method": {"name": "r²SCAN+U by independent particles, moved to HSE06's gap, without excitons, local fields, phonons or spin–orbit coupling", "program": "dft", "known_error": "We have no test on magnets, and in our tests on 54 other crystals with direct gaps over 1.2 eV, it missed the refractive index measured below the gap by 3% on average."}, "notes": ["In a magnet one shift for all transitions is crude, and those within an ion's own shell, which colour many such crystals, are missing.", "The onsets share the error of HSE06's gap. In our tests on 44 magnetic insulators of 3d metals, HSE06 missed the measured gap, mostly an edge of absorption, by 0.7 eV on average, and was usually too wide.", "Coordinates of k are in the reciprocal axes of the conventional cell.", "The remaining notes are on the crystal's structure and ground state.", "In our tests on five chlorides and bromides, the gap in r²SCAN with a U was up to 1.5 eV too narrow. We have tested no fluoride, whose gap may be several eV too narrow.", "r²SCAN+U can choose the wrong magnetic order, or give one to a crystal that really has none.", "With a U, an order of the d orbitals can distort a crystal far more than it really does."], "caution": "Some of these results are doubtful; see the notes after them.", "structure": {"cell": {"a": 5.688, "c": 10.878}, "sites": [["Sr", "4a", 0, 0, 0.25], ["Cr", "4d", 0, 0.5, 0.5], ["F", "16l", 0.176, 0.676, 0.126]], "relaxed_in": "r²SCAN+U (U = 1 eV on Cr)", "starting_structure": "a calculated one from the Materials Project"}, "values": {"refractive_index_at_long_wavelengths": 1.5, "electronic_permittivity": 2.24, "refractive_index_at_589_nm": 1.5, "refractive_index_at_589_nm_by_polarisation": {"across c": 1.51, "along c": 1.5}, "birefringence_at_long_wavelengths": 0.006, "birefringence_at_589_nm": 0.008, "abbe_number": 76, "onset_of_direct_absorption_at_1_per_μm_eV": 5.52, "onset_above_band_gap_eV": 1.18, "onset_of_direct_absorption_at_10_per_μm_eV": 9.19, "direct_absorption_at_589_nm_per_μm": 0, "efficiency_of_an_ideal_solar_cell_0.5_μm_thick_by_direct_absorption_percent": 0.0}, "ground_state": {"method": "r²SCAN+U", "program": "dft", "energy_above_hull_meV_per_atom": 0, "magnetic_order": "ferromagnetic", "kind_of_order_is_decided_in_this_method": false}, "notes_on_the_results": {"notes": ["Every transition is moved up by 1.70 eV, which makes the least direct gap 4.97 eV, as in HSE06. The band gap in HSE06 is 4.35 eV, and without a phonon or the flip of a spin nothing is absorbed between the two.", "The transition across r²SCAN+U's least direct gap, at the zone-boundary point k = (0.5, 0.5, 0), is forbidden or nearly so: its Kane energy 2|p|²/m is under 0.01 eV. No transition at that point up to 3.0 eV higher has a mean Kane energy of 1 eV.", "Direct absorption that is under 1 per μm, but can still matter in a thick piece, begins at the least direct gap of 4.97 eV.", "Some polarisation reaches 1 per μm at 5.51 eV, but from 5.67 to 5.83 eV none does, and only at 6.97 eV do they all. By axis, it is first reached at 5.51 eV across c and 6.97 eV along c. In between, the strongest absorption falls back to 0.53 per μm, at 5.72 eV.", "Up to 12 eV, the mean ε₂, smoothed, has peaks of 0.43 at 7.1 eV, 1.5 at 10.0 eV, 1.6 at 10.7 eV and 2.0 at 11.4 eV.", "A weaker band lies below the main absorption, and the onset at 1 per μm may be either's.", "The remaining notes are on the crystal's structure and ground state.", "The crystal's relaxation moved far from the starting structure.", "Learned potentials relaxed some other structures of this formula and put them higher, and DFT didn't calculate them, so one may still be lower.", "The lowest calculated mixture of competing phases rests on the fitted energy of Cr, with which that metal's compounds are usually off by 0.1 eV for each of its atoms, and seldom by over 0.3. Alloys and other metal-rich compounds of Cr are left out in r²SCAN+U, and one of them might lower the mixture.", "The magnetic order is undecided, since the lowest states are too close to rank with confidence.", "The gap depends on the order: in r²SCAN+U and on the same k-points, another state, with opposed spins and no net moment, has a gap that is 0.18 eV wider."]}, "run_times": {"this_property": ["HSE06 single point with band energies (12 atoms, 32 k-points, bands at 2 k-points, spin-polarised): 40 s on 16 vCPUs (Intel Xeon).", "r²SCAN+U single point with independent-particle optics, 2 runs (12 atoms, 256 k-points, spin-polarised): 52 s (1 k-point for the optics, 40 empty bands) and 7.1 min (58 empty bands) on 4 vCPUs (AMD EPYC).", "Together these used 42 vCPU-minutes."]}}